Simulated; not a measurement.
{"formula": "Mn6Ga2CN", "space_group": "Fm-3m", "property": "magnetic moments under pressure", "method": {"name": "r²SCAN, from cells of slightly less and more volume with the shape and atoms relaxed, at 0 K", "program": "dft", "known_error": "In our tests of r²SCAN on three strongly magnetic metals, the net moment's fall with pressure was within 12% of the measured one in two of them, but three times too small in YFe₂, and in 29 crystals whose d ln m/d ln V was 1 or more, another meta-GGA found no magnetic order in half, and typically differed by a factor of two in the rest."}, "notes": ["r²SCAN can give V, Cr or Mn moments that are too large, or that the real metal lacks, and may then make it far too soft. In one test, on ten metals in which a third or more of the atoms were of those elements and had at least 1 μB, three bulk moduli were 24 to 43% below the measured ones, and the rest within 18%.", "The remaining notes are on the crystal's structure and ground state.", "r²SCAN can give a metal moments that are too large, or that the real one lacks, and can choose the wrong order."], "caution": "The crystal's structure or ground state is in some doubt; see the notes after the results.", "values": {"log_moment_slope_with_log_volume": 0.82, "hydrostatic_bulk_modulus_GPa": 122}, "structure": {"cell": {"a": 7.911}, "sites": [["Mn", "24e", 0.2487, 0, 0], ["Ga", "8c", 0.25, 0.25, 0.25], ["C", "4a", 0, 0, 0], ["N", "4b", 0.5, 0.5, 0.5]], "relaxed_in": "r²SCAN", "starting_structure": "a calculated one from the Alexandria database"}, "ground_state": {"method": "r²SCAN", "program": "dft", "energy_above_hull_meV_per_atom": 0, "magnetic_order": "antiferromagnetic"}, "notes_on_the_results": {"notes": ["With 2% less and more volume (steps of 0.02 in ln V), and the shape and atoms relaxed, in the same magnetic order, the pressure changes by +2.57 and −2.33 GPa, which is a bulk modulus of 122 GPa.", "The integral of the spin density's size, which is 2.15 μB per atom, changes by −1.65% when squeezed and by +1.63% when stretched, so d ln m/d ln V is 0.82.", "The remaining notes are on the crystal's structure and ground state.", "In its magnetic order, a distortion strains the crystal by up to 0.8%, which is averaged out in the structure that is given."]}, "run_times": {"this_property": ["r²SCAN relaxation in a fixed cell, 5 runs (20 atoms, 392 k-points, spin-polarised): from 18 s to 38 s (both of those: 3 steps) on 16 vCPUs, summing to 2.2 min."]}}